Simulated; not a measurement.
{"formula": "KMgMnBr6", "space_group": "P-31c", "property": "relaxed structure and formation energy", "method": {"name": "r²SCAN+U+rVV10 (U = 1.7 eV on Mn)", "program": "dft", "known_error": "On oxides and halides with a U in our tests, it missed measured formation enthalpies by 0.03 eV per atom and volumes by 2% on average. Its competing phases and elements may have used any of our builds. Put on one zero, their energies agreed within 0.13 meV per atom in nine of ten, but about one magnetic run in fifty ended in another state."}, "notes": ["A learned potential took the relaxation's first steps, and DFT finished it. No distortion of lower symmetry was looked for, except any that an order of spins or orbitals brings, so the crystal may be unstable against one.", "The hull is built from a list of measured and predicted phases of these elements, in the same method. Most of those were relaxed by a learned potential and then loosely by DFT, which in a few left the potential's cell as it was.", "The energies of the metals with a U, and of O₂, F₂ and Cl₂, each have a shift that is fitted to measured formation enthalpies.", "The states at the Fermi level are averaged over about 0.1 eV.", "The formation energy is relative to bcc K, hcp Mg, Mn's fitted energy and solid Br₂.", "Our list of phases has no other structure of this formula, so none was compared.", "r²SCAN+U+rVV10 can choose the wrong magnetic order, or give one to a crystal that really has none."], "caution": "Some of these results are doubtful; see the notes after them.", "values": {"formation_energy_eV_per_atom": -1.37, "energy_above_hull_meV_per_atom": 77, "band_gap_eV": 0.0, "states_at_fermi_level_per_eV_per_atom": 0.77, "unenhanced_sommerfeld_coefficient_mJ_per_K2_per_mol_of_atoms": 1.81, "density_g_per_cm3": 3.57, "volume_Å3_per_atom": 30.9, "magnetic_order": "ferromagnetic", "kind_of_order_is_decided_in_this_method": false, "net_moment_μB_per_formula_unit": 4.0, "dimensions_of_bonding": 3, "is_polar": false, "nearest_neighbours_Å": {"Mn–Br": 2.59, "Mg–Br": 2.65, "K–Br": 3.22}, "neighbours": {"K": "6 Br at 3.22 Å [KBr₆ octahedron, angles 86 to 94°]", "Mg": "6 Br at 2.65 Å [MgBr₆ octahedron, angles 82 to 98°]", "Mn": "6 Br at 2.59 Å [MnBr₆ octahedron, angles 85 to 98°]", "Br": "1 Mn at 2.59 Å, 1 Mg at 2.65 Å and 1 K at 3.22 Å"}, "shortest_distances_of_other_pairs_Å": {"Mg–Mn": 3.91}, "lowest_mixture_of_other_formulas": [{"formula": "MgBr2", "space_group": "P-3m1", "share_of_atoms": 0.333, "formation_energy_eV_per_atom": -1.71, "structure_is_from": "the Materials Project"}, {"formula": "KMnBr3", "space_group": "Pnma", "share_of_atoms": 0.278, "formation_energy_eV_per_atom": -1.572, "structure_is_from": "the Materials Project"}, {"formula": "KBr3", "space_group": "Pnma", "share_of_atoms": 0.222, "formation_energy_eV_per_atom": -1.036, "structure_is_by_analogy": true}, {"formula": "MnBr2", "space_group": "P-3m1", "share_of_atoms": 0.167, "formation_energy_eV_per_atom": -1.259, "structure_is_from": "the Materials Project"}], "energy_above_that_mixture_meV_per_atom": 77}, "structure": {"cell": {"a": 6.771, "c": 14.011}, "sites": [["K", "2b", 0, 0, 0], ["Mg", "2c", "1/3", "2/3", 0.25], ["Mn", "2d", "2/3", "1/3", 0.25], ["Br", "12i", 0.0066, 0.3776, 0.6413]], "relaxed_in": "r²SCAN+U+rVV10 (U = 1.7 eV on Mn)", "before_relaxation": {"source": "a calculated one from the Alexandria database", "space_group": "P-31c", "cell": {"a": 6.838, "c": 14.747}, "sites": [["K", "2b", 0, 0, 0], ["Mg", "2c", "1/3", "2/3", 0.25], ["Mn", "2d", "2/3", "1/3", 0.25], ["Br", "12i", 0.012, 0.3795, 0.648]]}}, "notes_on_the_results": {"notes": ["Through its 6 Br, Mg shares edges with 3 Mn. Through its 6 Br, Mn shares edges with 3 Mg. That count leaves out K.", "The magnetic order is undecided, since the lowest states are too close to rank with confidence.", "The Mn ions lie on a symmetry axis and, by a rough count from the net moment, may have their d level partly filled. Uniform strains that split it led to no clearly lower state, but no run started from a Jahn–Teller distortion that alternates from ion to ion. So r²SCAN+U+rVV10 could have missed a gap that needs such a distortion, or an order of the orbitals or charges.", "Occupations of the d shells' natural orbitals, out of 1 for each spin, with U = 1.7 eV on Mn: Mn, majority 1.00 × 3, 0.89 × 2 and minority 0.16 × 2, 0.04 × 3.", "The electrons with a U may settle in several states, and this is the lowest that a search found in this cell.", "The crystal comes out as a metal with its U, which suits insulators: a U favours moments, and an order of charges or orbitals that would open a gap can be missed."]}, "run_times": {"relaxation_and_ground_state": ["The learned potential PET-OMat, first guess at the structure, which DFT may not use (18 atoms): 12 s on 4 vCPUs (Intel Xeon).", "r²SCAN+U+rVV10 single point, 20 runs (spin-polarised): from 8 s (18 atoms, 48 k-points, light settings) to 56 s (36 atoms, 128 k-points) on 16 vCPUs, summing to 8.6 min.", "r²SCAN+U+rVV10 single point, 6 runs (18 atoms, 12 k-points, spin-polarised, light settings): 21 to 49 s each on 4 vCPUs (Intel Xeon), summing to 3.4 min.", "r²SCAN+U+rVV10 search for the lowest filling of the orbitals, 2 runs (18 atoms, 9 k-points, spin-polarised, light settings): 60 s to 5.2 min each on 4 vCPUs (Intel Xeon).", "r²SCAN+U+rVV10 relaxation (18 atoms, 75 k-points, spin-polarised, 6 steps): 27 s on 16 vCPUs (Intel Xeon).", "r²SCAN+U+rVV10 single point with band energies, 2 runs (18 atoms, 256 k-points, spin-polarised): 35 s (bands at 9 k-points) and 64 s (bands at 69 k-points) on 16 vCPUs (Intel Xeon).", "Together these used 3.5 vCPU-hours."]}}